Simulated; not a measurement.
{"step": "Si–H → bare Si + H on a nearby anion", "site": "a dangling bond on Si, backed by two Si and one Ge (a centre of the Pb family)", "place": "0.9 Å into the Si₀.₇₅Ge₀.₂₅ from interface 1, strained Si₀.₇₅Ge₀.₂₅(001) under SiO₂", "stack": "SiO₂ on strained Si₀.₇₅Ge₀.₂₅(001)", "series": ["H that leaves one passivated site, to end on a nearby anion (at H106, a dangling bond on Si, backed by two Si and one Ge (a centre of the Pb family)) in a stack of SiO₂ on strained Si₀.₇₅Ge₀.₂₅(001), by the charge", "the step X–H → bare X + H on a nearby anion (X is the site's own atom), at the dangling bonds in a stack of SiO₂ on strained Si₀.₇₅Ge₀.₂₅(001)", "X–H → bare X + H on a nearby anion (X is the site's own atom), at the dangling bond that H106 leaves in a stack of SiO₂ on Si(001) (model 3), and in stacks of the same bonding, by the channel's share of Ge"], "model": "The clean cell has 208 atoms and is 10.9 × 10.9 Å in the plane. It repeats 18 Å of Si₀.₇₅Ge₀.₂₅ and 12 Å of amorphous SiO₂, with no vacuum. In the plane the Si₀.₇₅Ge₀.₂₅ has r²SCAN's lattice constant of Si (a = 5.444 Å). The alloy is ordered, but its atoms that bond to the film's anions are all Si, and so are those that bear H. Its band edges are those of a 16-atom cell of another order, which in r²SCAN lay within 0.06 eV (about 10% of the gap) of the mean of six random 64-atom ones. The film is one small, fully bonded network of about 2.2 g/cm³, which stands in for the glass. The channel's atoms with one, two and three bonds to O number 2, 5 and 2 at interface 1, and 2, 5 and 0 at interface 2. The cell has the bonds of a model of SiO₂ on Si(001). That is one of 48 networks that were annealed by switching bonds under a model of springs, with six H atoms on chosen sorts of site. The learned potential PET-MAD relaxed the lowest, and r²SCAN chose among eight for a low energy, a clean gap, a small field in the channel and a usual density. The cell was aged until 47 anneals and pushes with PET-MAD proposed nothing that r²SCAN put 0.01 eV lower. r²SCAN then relaxed its atoms and its period. A real interface has many local structures, and this is only one. The disorder of so small a cell leaves a built-in field of about 0.5 V/nm in the film, in HSE06, which shifts its levels with depth. The alloy's order has two planes of pure Si and two of half Ge in turn, which a trend with depth will follow. The three planes beside interface 2 have no Ge.", "method": "Plane-wave PAW DFT in our DFT code, with waves that fade out about a cutoff of 510 eV and end at 561, the one k-point (¼, ¼, ¼) and 0.01 eV of Gaussian smearing. A model of springs sketched routes for this step, with its possible partners and the sides from which they meet. A learned potential followed those, and proposed 3 routes. The meta-GGA r²SCAN took a single point at each one's top, and relaxed the ends of the lowest 2, with all atoms free in a fixed lattice. It ran a climbing-image nudged elastic band of five inner images on 1 of them. The screened hybrid HSE06 then relaxed that route's ends and band again. The values in the double range-separated hybrid HISS are single points on HSE06's structures. The values in the GGA RPBE are single points on r²SCAN's structures. The periodic images of each stage's fitted dipole are removed by this study's own model of layered dielectrics. Every functional's start, top and end were solved with a search for lower electronic states. This is one step at one site of one model, and another mechanism can be lower. The energies have no vibrations, tunnelling or temperature.", "known_errors": "Against 10 measured activation energies of H₂'s reaction with dangling bonds and of the H's loss, with zero-point terms, HSE06 was 0.35 eV off on average (16% of their size). That missed our marks, but beat predicting no change between like cases. The others' mean misses were: HISS 0.36 eV (17%), r²SCAN 0.39 eV (18%). At the Si and Ge of a channel, its barriers counted from H₂ in the gas were on average 0.33 eV too low (21%), and its energies to free an H atom 0.48 eV too high (18%). Some of the measured barriers count from H₂ dissolved in the oxide, which could move that first error by 0.1 eV (6%) either way. Those are all in Si, SiGe, SiC or SiO₂, and no other material's, passivant's or step's energy was checked. In 162 cases drawn at random, a wider search from another seed found a top over 0.1 eV lower in r²SCAN for 11, by up to 1.05 eV (65% of its barrier). In 124 cases, VASP's r²SCAN barrier on the same structures differed by 0.01 eV on average (0.9%).", "conventions": "The reaction energy is the end's less the start's. Each is this route's own local minimum, with the reactants or the products side by side, and their lowest form can lie well under it. Atoms keep their numbers in the clean stack, but for added ones and the site's own H, which follow those, and z runs across the layers. Each near atom is given in one periodic image, so a bond may cross the cell's edge. An IAO charge is an atom's charge in our DFT code's intrinsic atomic orbitals.", "bonds_in_HSE06": {"broken": ["Si100–H209"], "formed": ["O108–H209"]}, "barrier_eV": {"HSE06": 2.02, "HISS": 2.28, "r²SCAN": 2.01, "RPBE": 1.77}, "reverse_barrier_eV": {"HSE06": 0.08, "HISS": 0.13, "r²SCAN": 0.03, "RPBE": 0.03}, "reaction_energy_eV": {"HSE06": 1.93, "HISS": 2.15, "r²SCAN": 1.98, "RPBE": 1.74}, "agreement_of_the_functionals": {"spread_of_the_barrier": "0.51 eV, or 25% of HSE06's barrier", "all_give_the_reaction_energy_one_sign": true}, "paths": {"HSE06": {"distance_along_it_angstrom": [0.0, 0.46, 1.0, 1.51, 2.0, 2.35, 2.64], "uncorrected_energy_eV": [0.0, 0.04, 0.3, 1.04, 2.02, 1.95, 1.93], "lengths_angstrom": {"Si100–H209": [1.49, 1.49, 1.5, 1.6, 2.04, 2.35, 2.51], "O108–H209": [3.09, 2.85, 2.38, 1.82, 1.18, 1.03, 1.01]}}, "r²SCAN": {"distance_along_it_angstrom": [0.0, 0.43, 0.75, 1.22, 1.62, 2.02, 2.49], "uncorrected_energy_eV": [0.0, 0.04, 0.14, 0.54, 1.36, 2.01, 1.98], "lengths_angstrom": {"Si100–H209": [1.49, 1.49, 1.49, 1.52, 1.7, 2.1, 2.46], "O108–H209": [3.08, 2.85, 2.61, 2.15, 1.66, 1.16, 1.03]}}}, "hydrogen's_vibrations_in_r²SCAN": {"moving_atoms_with_all_others_held": ["H209"], "harmonic_modes_per_cm": {"start": [584, 614, 2147], "top": ["530i", 1017, 1201], "end": [803, 1165, 2463]}, "zero_point_energy_to_add_eV": {"barrier": {"H": -0.07, "D": -0.049}, "reverse_barrier": {"H": -0.137, "D": -0.097}, "reaction_energy": {"H": 0.067, "D": 0.048}}}, "rates": {"about": "Estimates as (kT/h) exp(−barrier/kT), with any zero-point term above, and with no entropy or tunnelling. They are for atoms that already lie as at that end, so the supply of a reactant isn't in them. A barrier under 0.15 eV has none, nor has a path with no top between its ends, or an end that is held or that lies over a dip. The isotope ratio is from the harmonic partition functions of the modes above. An error of 0.1 eV is a factor of 18 at 125 °C, and of 6 at 400 °C.", "forward at 125 °C": {"log10_per_second": {"HSE06": -11.8, "HISS": -15.1, "r²SCAN": -11.6, "RPBE": -8.6}, "spread_in_decades": 6.5, "rate_over_that_with_D_for_every_moving_H": 2.1}, "forward at 400 °C": {"log10_per_second": {"HSE06": -1.5, "HISS": -3.4, "r²SCAN": -1.4, "RPBE": 0.4}, "spread_in_decades": 3.8, "rate_over_that_with_D_for_every_moving_H": 1.7}}, "electrons_in_HSE06": {"gap of Si₀.₇₅Ge₀.₂₅, eV": 0.91, "start": {"iao_charges": {"H209": -0.06, "Si100": 0.06, "O108": -0.89}}, "top": {"iao_charges": {"H209": 0.26, "Si100": -0.25, "O108": -0.75}}, "end": {"iao_charges": {"H209": 0.37, "Si100": -0.34, "O108": -0.72}, "localised orbitals over the valence edge of Si₀.₇₅Ge₀.₂₅": [{"eV": -0.55, "spin": "both", "filling": 1.0, "largest_shares": {"Si100": 0.16, "H209": 0.04, "Ge103": 0.04, "Si105": 0.03}}]}}, "ends_in_HSE06": {"start": [{"atom": "H209", "bonds_angstrom": {"Si100": 1.487}}, {"atom": "Si100", "bonds_angstrom": {"H209": 1.487, "Si105": 2.304, "Si92": 2.32, "Ge93": 2.398}, "bond_angles_degrees": [100.0, 108.5, 110.1, 111.1, 112.1, 114.5]}, {"atom": "O108", "bonds_angstrom": {"Si97": 1.627, "Si90": 1.69}, "bond_angles_degrees": [118.1]}], "end": [{"atom": "H209", "bonds_angstrom": {"O108": 1.012}}, {"atom": "Si100", "bonds_angstrom": {"Si105": 2.321, "Si92": 2.363, "Ge93": 2.427}, "bond_angles_degrees": [91.8, 100.8, 101.5]}, {"atom": "O108", "bonds_angstrom": {"H209": 1.012, "Si97": 1.743, "Si90": 1.881}, "bond_angles_degrees": [105.7, 107.3, 112.2]}]}, "near_atoms_in_HSE06_angstrom": {"start": {"H209": [0.06, -1.32, 0.31], "O108": [-0.66, 1.67, -0.05], "Si100": [1.0, -2.24, -0.39], "Si97": [-2.17, 1.05, -0.04], "O107": [-1.91, -0.09, -1.16], "Si90": [0.05, 2.01, -1.54], "O197": [-2.67, 0.29, 1.3], "Ge93": [2.61, -0.94, -1.58], "Si82": [1.22, 0.45, -2.92], "O203": [2.06, 3.02, 0.85], "Si89": [-2.96, -1.1, -1.9], "Si98": [1.24, 3.64, -0.41], "O172": [1.68, -0.16, 3.54], "Si92": [-0.16, -3.7, -1.78], "Si105": [2.37, -3.28, 1.14], "O174": [2.96, -1.99, 1.98], "Si83": [-1.54, -2.42, -3.16], "Si81": [-1.41, 3.09, -3.08], "Si102": [-3.78, 2.66, -0.53], "O208": [0.06, 4.64, 0.15], "O200": [1.8, -4.31, 2.29], "Si99": [-1.15, -5.28, -0.37]}, "top, those over 0.1 Å from the start": {"H209": [0.0, 0.0, 0.0], "O108": [-0.42, 1.11, -0.05], "Si100": [0.82, -1.85, -0.27], "O107": [-2.06, -0.06, -1.25], "Si90": [0.14, 1.89, -1.58], "Si82": [1.32, 0.41, -2.98], "Si89": [-3.03, -1.16, -1.98], "Si92": [-0.07, -3.56, -1.65], "Si105": [2.23, -3.11, 1.1], "Si102": [-3.66, 2.7, -0.46], "O200": [1.65, -4.17, 2.24]}, "end, those over 0.1 Å from the start": {"H209": [-0.08, 0.42, 0.16], "O108": [-0.51, 1.32, 0.0], "Si100": [0.79, -1.91, -0.21], "O107": [-2.02, -0.02, -1.23], "Si90": [0.13, 1.97, -1.64], "Si82": [1.31, 0.4, -2.96], "Si92": [-0.05, -3.58, -1.65], "Si105": [2.26, -3.16, 1.09], "Si102": [-3.73, 2.74, -0.49], "O200": [1.71, -4.22, 2.24]}}, "run_times": ["r²SCAN relaxation in our DFT code (208 atoms): 37 s on 16 vCPUs (AMD EPYC).", "r²SCAN single point with a search for lower states in our DFT code, 4 runs (208 atoms): 83 to 201 s each on 16 vCPUs (AMD EPYC, Intel Xeon).", "sketches of the reaction's routes from a model of springs: 4 s on 2 vCPUs (AMD EPYC).", "searches for saddles and their ends with a learned potential, and not DFT (208 atoms): 15 s on one shared H100.", "r²SCAN single point in our DFT code, 3 runs (208 atoms): 38 to 68 s each on 16 vCPUs (AMD EPYC 9755, Intel Xeon).", "r²SCAN relaxation of a reaction's end in our DFT code, 4 runs (208 atoms): 74 to 252 s each on 16 vCPUs (Intel Xeon).", "r²SCAN elastic band in our DFT code (208 atoms): 510 s on 16 vCPUs (AMD EPYC).", "HSE06 relaxation in our DFT code (208 atoms): 221 s on 16 vCPUs (AMD EPYC).", "HSE06 single point with a search for lower states in our DFT code, 2 runs (208 atoms): 29 to 34 s each on one H100.", "HSE06 relaxation of a reaction's end in our DFT code, 2 runs (208 atoms): 175 to 508 s each on 16 vCPUs (AMD EPYC, AMD EPYC 9755).", "HSE06 elastic band in our DFT code (208 atoms): 61 s on one H100.", "HSE06 single point with a search for lower states in our DFT code, 2 runs (208 atoms): 432 to 798 s each on 32 vCPUs (AMD EPYC).", "HISS single point with a search for lower states in our DFT code, 3 runs (208 atoms): 43 to 45 s each on one H100.", "HISS single point with a search for lower states in our DFT code (208 atoms): 58 s on one H200.", "RPBE single point with a search for lower states in our DFT code, 4 runs (208 atoms): 51 to 265 s each on 16 vCPUs (AMD EPYC, AMD EPYC 9755, Intel Xeon).", "r²SCAN displacements of hydrogen in our DFT code, 3 runs (208 atoms): 136 to 156 s each on 16 vCPUs (AMD EPYC, Intel Xeon 6975P-C)."]}